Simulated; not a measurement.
{"formula": "In2WO4", "space_group": "P-3m1", "property": "core-level binding energy in X-ray photoemission", "of": {"line": "O 1s"}, "method": {"name": "HSE06 without the valence electrons' spin–orbit coupling, with a core electron taken out of one atom in a supercell of 56 atoms, and the valence electrons relaxed (ΔSCF)", "program": "dft", "known_error": "In our tests without moments, this calculation in HSE06 missed 25 measured lines of B to Ti by 0.45 eV on average, mostly on the low side."}, "notes": ["The hole leaves the supercell charged. The DFT code adds 0.40 eV for its periodic images, with the electrons' permittivity of 4.6 to 5.2 that it gives in r²SCAN.", "Counted from the valence band's top, an energy tells as much of that top as of the atom's charge, and a spectrum that is counted from the Fermi level would lie higher.", "The sites of O are numbered as the structure lists them, and a value without a site is the mean over its atoms.", "The energies are the calculation's own, with no measured line to set their scale. In the supercell, the DFT code's search for a lower state of the electrons was off. Satellites, vibrations and surfaces are left out.", "The remaining notes are on the crystal's structure and ground state.", "In our tests on oxides, the gap in r²SCAN with a U missed measured ones by 0.5 eV on average, and was about as often too wide as too narrow."], "caution": "The crystal's structure or ground state is in some doubt; see the notes after the results.", "values": {"binding_energy_from_the_valence_band_top_eV": 528.71, "binding_energy_from_the_valence_band_top_by_site_eV": {"O1": 528.9, "O2": 528.65}, "counted_from": "the valence band's top"}, "structure": {"cell": {"a": 6.162, "c": 8.229}, "sites": [["In", "1a", 0, 0, 0], ["In", "1b", 0, 0, 0.5], ["In", "2d", "1/3", "2/3", 0.1839], ["W", "2d", "1/3", "2/3", 0.6731], ["O", "2d", "1/3", "2/3", 0.454], ["O", "6i", 0.1766, 0.8234, 0.7461]], "relaxed_in": "r²SCAN+U (U = 3 eV on W)", "starting_structure": "a guess, made by putting other elements into another crystal's structure, and relaxing or resizing it with learned potentials"}, "ground_state": {"method": "r²SCAN+U", "program": "dft", "energy_above_hull_meV_per_atom": 228, "magnetic_order": "none"}, "notes_on_the_results": {"notes": ["The same calculation in plain r²SCAN gives a mean of 529.71 eV. Part of that difference is the core's own, and alike in all of the element's crystals.", "The remaining notes are on the crystal's structure and ground state.", "The lowest calculated mixture of competing phases rests on the fitted energy of W, with which that metal's compounds are usually off by 0.1 eV for each of its atoms, and seldom by over 0.3. Alloys and other metal-rich compounds of W are left out in r²SCAN+U, and one of them might lower the mixture."]}, "run_times": {"this_property": ["HSE06 single point (14 atoms, 16 k-points): 15 s on 16 vCPUs (AMD EPYC).", "r²SCAN DFPT permittivity and Born charges with their ground state (14 atoms, 100 k-points, further k-points of its own for the field's response): 14 s on 16 vCPUs (AMD EPYC).", "pydefect, image-charge correction: 1 s on 4 vCPUs (Intel Xeon).", "HSE06 ΔSCF core-level binding energy from a ground state and a spin-polarised core-hole run, 2 runs (56 atoms, 4 k-points): 13 to 23 min each on 32 vCPUs (Intel Xeon).", "r²SCAN+U single point (14 atoms, 16 k-points): 9 s on 4 vCPUs (Intel Xeon).", "r²SCAN single point (14 atoms, 16 k-points): 9 s on 4 vCPUs (Intel Xeon).", "r²SCAN ΔSCF core-level binding energy from a ground state and a spin-polarised core-hole run, 2 runs (56 atoms, 4 k-points): 45 to 96 s each on 16 vCPUs.", "Together these used 20 vCPU-hours."]}}